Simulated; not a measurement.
{"material": "amorphous SiO₂/largely crystalline HfO₂ with an oxide layer of 50% Nb and 50% Tm", "family": "dipole layers between amorphous silica and largely crystalline hafnia", "design": {"dopant": "Tm", "codopant": "Nb", "share": 50}, "added_cations_1e14_per_cm2": {"Nb": 3.63, "Tm": 3.63}, "method": "Learned potentials made this structure. NEP89 quenched the two films, and PET-MAD relaxed them, and then, with every mass set to 25 u, melted the middle of the stack at 5000 K, held it at 3200 K for 4.5 ps, cooled it to 1400 K in 9 ps and then to 100 K, and relaxed it. r²SCAN in our DFT code at 500 eV (PAW, Γ point, dipole correction) then relaxed it for up to 12 steps, towards 0.12 eV/Å. Atoms tagged 0 stayed where the potentials put them, and those tagged 2 moved as one body. The undoped stacks' and crystalline oxides' values were calculated beforehand in our DFT code, with the same PAW files. A threshold shift is the vacuum step of a blank, which is the same stack with a layer of HfO₂, less this stack's. The learned potential is poor for open 4f shells, so it melted Lu in place of Tm, and only the DFT relaxation tells the two apart. There Tm is trivalent, with its 4f electrons held in the core, so their levels are left out of the gap.", "check_against_measurements": "This method missed its check: for six elements, differences between mean shifts were 0.32 V off, where 0.25 was allowed and predicting no change gives 0.44. That supports a large change's direction, and not its size. The other quantities are unchecked. No measured shift was compared for Nb. No measured shift was compared for Tm.", "limits": "There is no silicon channel, gate metal or fixed charge, and the layer was put at the interface by hand. The potentials have no explicit long-range electrostatics. PET-MAD's energies favour large dipoles more than r²SCAN's do, so it probably exaggerates differences between layers. The slab's free faces can set its gap. The melt's height is fixed by an assumed volume for each oxide, which the added thickness mostly repeats.", "note": "This is one small glass. Its step scatters from glass to glass by 0.6 to 1.2 V, depending on the layer, so only the mean of many is a prediction. A state's shares are as our DFT code divides it among the atoms, and another division would give other shares.", "caution": "Some of these results are doubtful; see the notes after them.", "zero_of_the_shifts": "The blank only adds HfO₂ to HfO₂, which should shift nothing, yet its vacuum step lies 0.26 ± 0.05 V from that of the stack with no layer, for an unknown cause. So the zero of these shifts is unsure by about that much, and those from the blank were mostly more negative than the measured ones. This layer's mean shift is negative from the blank and positive from the stack with no layer, so the calculation doesn't show which way it moves a threshold.", "threshold_shift_of_all_cells_V": {"mean": -0.153, "standard_error": 0.073, "cells": 128, "mean_from_the_stack_with_no_layer": 0.112}, "r2SCAN": {"vacuum_step_hafnia_less_silica_eV": -2.263, "slab_gap_eV": 3.377, "highest_filled_state_shares": {"Si": 0.03, "O": 0.95, "Hf": 0.01, "Nb": 0.0, "Tm": 0.0}, "lowest_empty_state_shares": {"Si": 0.0, "O": 0.32, "Hf": 0.04, "Nb": 0.63, "Tm": 0.01}, "threshold_shift_V": 0.171, "largest_force_left_eV_per_angstrom": 0.446, "dopants": {"Nb": {"effective_coordination_number": 4.52, "oxygen_bond_angstrom": 1.929, "share_of_its_oxygens_on_Si": 0.11, "share_of_its_oxygens_on_Hf": 0.63}, "Tm": {"effective_coordination_number": 5.38, "oxygen_bond_angstrom": 2.235, "share_of_its_oxygens_on_Si": 0.26, "share_of_its_oxygens_on_Hf": 0.53}}, "Si_O_Si_bridges": 43, "oxygens_on_one_Si": 10, "O_O_bonds": 0}, "structure_from_the_learned_potentials": {"cell_angstrom": [10.5, 10.5, 30.0], "elements": "Si O Si Si Si O O O O Si O O Si O O O O O Si O O Si O O Si Si O Si O Si O O O O Si O O Si O Si O O O Si Si O Si Si Si O Si O O O Si O O O O O O O O Si O O O O O Si O O O Hf Hf Hf Hf Hf Hf O Hf O Hf O O O O O Hf Hf O O O O Hf O O O Hf O O O O O Hf O O O O Hf Hf Hf Hf O O O O O O O O Hf O Hf O O O Hf O O O O Hf O O O O Hf O Hf O O Hf O O O O O O Nb O O O Nb Tm O O Tm Nb Tm O O Nb O O Tm O O", "tags": "111101100011101111100011001001100010010001111001001111000110010000110111121221211111212122211222211112121211212212112211112112211122112222221222111111111111111111111111", "positions_angstrom": [[9.979, 8.923, 12.071], [1.797, 3.945, 14.275], [6.295, 8.096, 11.924], [2.627, 7.829, 9.683], [8.864, 7.868, 6.643], [10.035, 2.42, 12.202], [1.947, 7.172, 11.012], [5.533, 2.681, 6.981], [7.373, 4.471, 6.341], [2.384, 2.802, 9.196], [0.637, 9.298, 15.222], [9.227, 4.0, 10.544], [4.791, 5.616, 12.017], [10.433, 10.126, 8.872], [9.314, 10.374, 12.05], [8.816, 1.351, 10.026], [9.497, 8.108, 10.688], [3.152, 1.563, 9.931], [8.203, 7.588, 9.769], [9.747, 3.645, 5.692], [7.304, 3.575, 8.785], [9.928, 2.061, 6.072], [4.89, 7.267, 11.875], [1.052, 9.22, 12.485], [4.35, 5.27, 9.101], [6.373, 3.944, 7.491], [3.315, 9.332, 9.815], [0.784, 9.171, 7.859], [3.167, 4.187, 8.981], [1.776, 6.159, 12.281], [0.65, 5.017, 11.979], [6.188, 0.344, 5.962], [8.029, 0.079, 7.807], [1.421, 7.861, 8.545], [0.103, 3.66, 11.274], [2.064, 2.247, 7.733], [4.922, 0.519, 8.315], [6.023, 0.65, 12.212], [10.311, 8.581, 6.722], [8.949, 4.845, 6.474], [3.718, 6.763, 9.18], [1.515, 7.013, 13.649], [9.479, 8.193, 13.409], [8.466, 4.601, 9.308], [4.127, 0.281, 9.709], [1.906, 10.106, 7.176], [2.13, 1.106, 6.6], [8.908, 1.353, 11.638], [5.07, 1.144, 6.814], [5.334, 5.141, 7.832], [0.048, 4.481, 17.476], [6.372, 9.583, 12.608], [5.306, 0.412, 10.784], [7.933, 6.004, 9.885], [7.746, 10.481, 6.202], [3.649, 1.097, 6.016], [9.071, 6.394, 5.968], [5.083, 5.014, 10.529], [5.462, 4.786, 13.191], [9.815, 1.931, 7.701], [0.899, 1.515, 5.601], [5.057, 1.333, 13.256], [9.45, 4.824, 8.03], [9.256, 0.728, 8.64], [8.181, 7.773, 8.128], [7.981, 8.925, 5.762], [3.199, 5.382, 12.47], [7.398, 1.555, 12.19], [8.751, 1.072, 5.484], [1.547, 8.649, 13.955], [6.892, 8.286, 10.416], [1.139, 3.118, 10.168], [7.822, 6.525, 15.778], [6.976, 8.965, 24.086], [5.103, 7.178, 19.221], [8.726, 6.381, 22.988], [5.223, 1.13, 22.985], [3.45, 4.633, 20.371], [5.224, 6.379, 22.989], [1.322, 1.058, 17.023], [8.913, 2.089, 19.374], [6.471, 3.983, 16.082], [7.052, 4.627, 20.419], [10.058, 1.645, 15.258], [1.722, 10.26, 24.456], [6.463, 0.099, 18.623], [10.479, 4.973, 22.508], [10.287, 3.479, 18.792], [10.475, 8.968, 24.087], [1.724, 6.38, 22.992], [10.471, 10.222, 22.503], [6.543, 5.594, 18.603], [2.364, 7.5, 16.715], [3.472, 10.217, 22.501], [10.475, 3.716, 24.089], [6.975, 2.242, 22.697], [1.722, 2.566, 24.512], [5.323, 6.003, 20.893], [5.185, 2.052, 19.281], [3.273, 0.916, 19.271], [8.786, 3.549, 20.784], [8.726, 7.817, 24.514], [3.108, 8.968, 14.409], [5.224, 10.258, 24.458], [7.026, 9.829, 20.451], [10.475, 7.498, 22.697], [3.627, 8.555, 18.838], [5.288, 0.781, 20.873], [8.722, 10.259, 24.462], [3.597, 9.805, 20.362], [8.726, 1.13, 22.987], [3.475, 8.966, 24.086], [10.344, 9.821, 20.25], [1.724, 7.82, 24.516], [8.586, 0.746, 20.828], [8.712, 6.008, 20.812], [6.976, 10.216, 22.501], [3.474, 7.492, 22.7], [3.7, 3.295, 18.698], [0.246, 5.823, 18.405], [5.393, 8.668, 20.604], [4.047, 8.076, 16.076], [10.474, 2.25, 22.694], [1.846, 2.324, 18.652], [1.623, 6.124, 20.834], [6.975, 7.492, 22.698], [8.721, 5.008, 24.459], [7.88, 8.052, 14.539], [8.63, 8.776, 20.139], [1.677, 9.088, 20.487], [5.224, 2.566, 24.511], [3.47, 4.965, 22.506], [10.439, 4.938, 20.419], [5.239, 3.496, 20.682], [6.972, 4.966, 22.503], [3.473, 2.243, 22.698], [5.222, 5.007, 24.461], [3.473, 3.714, 24.089], [8.726, 2.567, 24.515], [1.722, 1.132, 22.983], [1.735, 3.551, 20.373], [5.225, 7.817, 24.512], [6.974, 3.714, 24.087], [1.724, 5.009, 24.468], [4.505, 10.028, 16.639], [2.007, 1.052, 14.088], [0.094, 9.38, 18.163], [4.714, 6.052, 15.772], [5.795, 7.767, 17.421], [1.467, 2.399, 15.163], [6.513, 1.151, 15.903], [8.398, 9.534, 16.083], [7.152, 7.189, 12.923], [6.422, 5.699, 16.636], [8.236, 2.549, 15.968], [7.053, 2.882, 18.968], [0.393, 1.17, 19.732], [1.764, 7.429, 18.688], [6.488, 10.029, 16.671], [3.951, 4.324, 14.589], [3.465, 2.502, 15.655], [1.423, 3.736, 17.022], [10.324, 10.397, 16.558], [6.083, 8.846, 15.132], [8.954, 1.224, 17.538], [3.954, 0.623, 14.8], [9.304, 4.311, 16.518], [3.5, 6.012, 18.942]]}, "structure_after_r2SCAN": {"cell_angstrom": [10.5, 10.5, 30.0], "elements": "Si O Si Si Si O O O O Si O O Si O O O O O Si O O Si O O Si Si O Si O Si O O O O Si O O Si O Si O O O Si Si O Si Si Si O Si O O O Si O O O O O O O O Si O O O O O Si O O O Hf Hf Hf Hf Hf Hf O Hf O Hf O O O O O Hf Hf O O O O Hf O O O Hf O O O O O Hf O O O O Hf Hf Hf Hf O O O O O O O O Hf O Hf O O O Hf O O O O Hf O O O O Hf O Hf O O Hf O O O O O O Nb O O O Nb Tm O O Tm Nb Tm O O Nb O O Tm O O", "tags": "111101100011101111100011001001100010010001111001001111000110010000110111121221211111212122211222211112121211212212112211112112211122112222221222111111111111111111111111", "positions_angstrom": [[10.012, 8.673, 12.068], [2.216, 3.008, 14.03], [6.146, 8.028, 11.891], [2.61, 7.795, 9.686], [8.864, 7.868, 6.643], [10.019, 2.252, 12.185], [1.911, 6.997, 10.927], [5.533, 2.681, 6.981], [7.373, 4.471, 6.341], [2.384, 2.802, 9.196], [0.75, 8.625, 15.147], [9.186, 3.922, 10.541], [4.786, 5.453, 11.95], [10.433, 10.126, 8.872], [9.409, 10.169, 12.113], [8.774, 1.221, 10.072], [9.468, 8.031, 10.635], [3.149, 1.558, 9.935], [8.14, 7.568, 9.761], [9.747, 3.645, 5.692], [7.304, 3.575, 8.785], [9.928, 2.061, 6.072], [4.796, 7.123, 11.881], [1.102, 8.884, 12.457], [4.35, 5.27, 9.101], [6.373, 3.944, 7.491], [3.326, 9.312, 9.857], [0.784, 9.171, 7.859], [3.167, 4.187, 8.981], [1.818, 5.888, 12.127], [0.641, 4.788, 11.988], [6.188, 0.344, 5.962], [8.029, 0.079, 7.807], [1.421, 7.861, 8.545], [0.052, 3.5, 11.238], [2.064, 2.247, 7.733], [4.922, 0.519, 8.315], [5.968, 0.607, 12.22], [10.311, 8.581, 6.722], [8.949, 4.845, 6.474], [3.718, 6.763, 9.18], [1.569, 6.624, 13.54], [9.5, 7.817, 13.315], [8.462, 4.591, 9.309], [4.121, 0.279, 9.702], [1.906, 10.106, 7.176], [2.13, 1.106, 6.6], [8.951, 1.122, 11.665], [5.07, 1.144, 6.814], [5.334, 5.141, 7.832], [0.001, 3.529, 17.301], [5.936, 9.498, 12.655], [5.309, 0.508, 10.776], [7.892, 5.981, 9.879], [7.746, 10.481, 6.202], [3.649, 1.097, 6.016], [9.071, 6.394, 5.968], [5.174, 4.972, 10.451], [5.525, 4.597, 13.058], [9.815, 1.931, 7.701], [0.899, 1.515, 5.601], [5.109, 1.416, 13.321], [9.45, 4.824, 8.03], [9.256, 0.728, 8.64], [8.181, 7.773, 8.128], [7.981, 8.925, 5.762], [3.207, 5.076, 12.179], [7.459, 1.278, 12.322], [8.751, 1.072, 5.484], [1.705, 8.228, 13.855], [6.826, 8.305, 10.423], [1.08, 3.018, 10.106], [7.888, 5.644, 15.55], [6.903, 7.898, 23.914], [5.074, 6.169, 19.024], [8.653, 5.314, 22.815], [5.15, 0.062, 22.813], [3.354, 3.688, 20.205], [5.151, 5.311, 22.816], [1.395, 0.14, 16.951], [8.807, 1.098, 19.181], [6.444, 3.16, 15.688], [6.981, 3.62, 20.236], [10.258, 0.825, 15.107], [1.65, 9.193, 24.284], [6.583, -0.795, 18.502], [10.406, 3.905, 22.336], [10.208, 2.503, 18.589], [10.402, 7.9, 23.915], [1.651, 5.312, 22.82], [10.398, 9.154, 22.331], [6.512, 4.61, 18.414], [2.377, 6.672, 16.479], [3.399, 9.15, 22.329], [10.402, 2.648, 23.917], [6.902, 1.175, 22.525], [1.649, 1.499, 24.34], [5.247, 4.984, 20.704], [5.093, 1.097, 19.186], [3.18, -0.031, 19.206], [8.732, 2.53, 20.587], [8.653, 6.749, 24.342], [3.287, 8.308, 14.367], [5.151, 9.19, 24.286], [6.995, 8.799, 20.285], [10.402, 6.431, 22.525], [3.645, 7.624, 18.55], [5.227, -0.264, 20.701], [8.649, 9.191, 24.29], [3.552, 8.79, 20.161], [8.653, 0.063, 22.814], [3.402, 7.898, 23.913], [10.3, 8.83, 20.044], [1.651, 6.752, 24.343], [8.521, -0.264, 20.651], [8.632, 4.982, 20.65], [6.903, 9.148, 22.329], [3.401, 6.424, 22.528], [3.616, 2.349, 18.584], [0.216, 4.855, 18.244], [5.343, 7.644, 20.407], [4.113, 7.267, 16.023], [10.401, 1.182, 22.522], [1.779, 1.376, 18.537], [1.57, 5.096, 20.689], [6.902, 6.425, 22.526], [8.648, 3.94, 24.286], [7.993, 7.283, 14.45], [8.603, 7.76, 19.979], [1.644, 8.075, 20.264], [5.152, 1.498, 24.339], [3.398, 3.898, 22.333], [10.379, 3.935, 20.24], [5.145, 2.488, 20.575], [6.899, 3.899, 22.331], [3.4, 1.175, 22.526], [5.149, 3.94, 24.289], [3.4, 2.647, 23.916], [8.653, 1.499, 24.342], [1.649, 0.064, 22.811], [1.632, 2.576, 20.245], [5.152, 6.75, 24.34], [6.902, 2.646, 23.914], [1.651, 3.942, 24.296], [4.664, 9.236, 16.566], [2.285, 0.15, 14.012], [0.064, 8.456, 18.0], [4.787, 5.231, 15.678], [5.896, 6.854, 17.311], [1.765, 1.572, 15.028], [6.572, 0.309, 15.641], [8.477, 8.684, 15.943], [7.119, 7.106, 12.727], [6.49, 4.847, 16.44], [8.331, 1.699, 15.558], [6.946, 1.932, 18.839], [0.288, 0.211, 19.568], [1.712, 6.514, 18.41], [6.632, 9.239, 16.551], [4.406, 3.307, 14.344], [3.61, 1.566, 15.711], [1.381, 2.805, 16.843], [10.373, 9.63, 16.439], [6.184, 8.05, 15.036], [8.887, 0.406, 17.254], [4.316, -0.181, 14.648], [9.256, 3.424, 16.331], [3.419, 5.082, 18.773]]}, "notes_on_the_results": {"known_limit": "Where our DFT code holds a lanthanide's 4f shell in the core, it uses pslibrary's PAW files with an added f projector. That projector was set by agreement with VASP, so a repeat in VASP isn't wholly independent. "}, "run_times": ["melt and quench of 2 cells with the learned potential PET-MAD, 64 runs (168 atoms): 2,195 to 6,364 s each on 4 vCPUs (AMD EPYC, Intel Xeon).", "r²SCAN relaxation in our DFT code, 128 runs (168 atoms): 156 to 834 s each on 16 vCPUs (AMD EPYC, Intel Xeon).", "HSE06 single point in our DFT code, 4 runs (168 atoms): 662 to 961 s each on 16 vCPUs (AMD EPYC)."]}